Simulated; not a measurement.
{"formula": "ZnAl2(SeO3)4", "space_group": "Pc", "property": "electric field gradients and quadrupole couplings", "method": {"name": "r²SCAN", "program": "dft", "known_error": "In our tests on 74 crystals, 83 quadrupole couplings of various elements lay typically 10% from the measured ones, and within 25% four times in five, though small ones can be far off."}, "notes": ["The gradients are for atoms at rest. Vzz is the tensor's principal value of largest size. A coupling is the size of eQVzz/h, for the isotope's tabulated quadrupole moment Q (Stone, IAEA, INDC(NDS)-0833, 2021). A site's number counts its element's sites in the structure's order.", "The remaining notes are on the crystal's structure and ground state.", "The gap in r²SCAN is typically 20 to 30% too narrow, by our tests."], "caution": "Some of these results are doubtful; see the notes after them.", "structure": {"cell": {"a": 8.008, "b": 7.827, "c": 7.887, "beta": 91.44}, "sites": [["Zn", "2a", -0.0015, 0.1049, 0.0012], ["Al", "2a", 0.1622, 0.2548, 0.408], ["Al", "2a", 0.6544, 0.2438, 0.9009], ["Se", "2a", 0.3464, 0.0698, 0.1099], ["Se", "2a", 0.4785, 0.4388, 0.5766], ["Se", "2a", 0.7424, 0.1787, 0.3272], ["Se", "2a", 0.9748, 0.4143, 0.7072], ["O", "2a", 0.0649, 0.4659, 0.362], ["O", "2a", 0.1388, 0.2977, 0.6415], ["O", "2a", 0.1773, 0.1942, 0.1743], ["O", "2a", 0.2219, 0.0198, 0.4524], ["O", "2a", 0.385, 0.3228, 0.4154], ["O", "2a", 0.4447, 0.2188, -0.001], ["O", "2a", 0.5861, 0.2779, 0.6753], ["O", "2a", 0.64, 0.4718, 0.9674], ["O", "2a", 0.6455, 0.0059, 0.8563], ["O", "2a", 0.7872, 0.1732, 0.1135], ["O", "2a", 0.8857, 0.2595, 0.8345], ["O", "2a", 0.9397, 0.1331, 0.4091]], "relaxed_in": "r²SCAN", "starting_structure": "a guess, made by putting other elements into another crystal's structure, and relaxing or resizing it with learned potentials"}, "values": {"sites": {"Zn": {"Vzz_1e21_V_per_m2": 4.62, "asymmetry": 0.76, "isotope": "67Zn", "quadrupole_coupling_size_MHz": 13.6, "highest_NQR_line_MHz": 3.75}, "Al1": {"Vzz_1e21_V_per_m2": -0.6, "asymmetry": 0.67, "Vzz_axis": "towards a neighbouring O", "isotope": "27Al", "quadrupole_coupling_size_MHz": 2.13, "highest_NQR_line_MHz": 0.596}, "Al2": {"Vzz_1e21_V_per_m2": -0.85, "asymmetry": 0.83, "Vzz_axis": "at 13° to its shortest bond (to O)", "isotope": "27Al", "quadrupole_coupling_size_MHz": 3.0, "highest_NQR_line_MHz": 0.816}, "Se1": {"Vzz_1e21_V_per_m2": -34.9, "asymmetry": 0.18}, "Se2": {"Vzz_1e21_V_per_m2": -33.9, "asymmetry": 0.04}, "Se3": {"Vzz_1e21_V_per_m2": -37.6, "asymmetry": 0.07}, "Se4": {"Vzz_1e21_V_per_m2": -35.2, "asymmetry": 0.18}, "O1": {"Vzz_1e21_V_per_m2": 14.4, "asymmetry": 0.17, "isotope": "17O", "quadrupole_coupling_size_MHz": 8.9, "highest_NQR_line_MHz": 2.66}, "O2": {"Vzz_1e21_V_per_m2": 14.5, "asymmetry": 0.19, "isotope": "17O", "quadrupole_coupling_size_MHz": 8.95, "highest_NQR_line_MHz": 2.67}, "O3": {"Vzz_1e21_V_per_m2": 13.8, "asymmetry": 0.61, "isotope": "17O", "quadrupole_coupling_size_MHz": 8.53, "highest_NQR_line_MHz": 2.41}, "O4": {"Vzz_1e21_V_per_m2": 13.1, "asymmetry": 0.35, "isotope": "17O", "quadrupole_coupling_size_MHz": 8.13, "highest_NQR_line_MHz": 2.38}, "O5": {"Vzz_1e21_V_per_m2": 14.3, "asymmetry": 0.22, "isotope": "17O", "quadrupole_coupling_size_MHz": 8.86, "highest_NQR_line_MHz": 2.63}, "O6": {"Vzz_1e21_V_per_m2": 14.3, "asymmetry": 0.11, "isotope": "17O", "quadrupole_coupling_size_MHz": 8.87, "highest_NQR_line_MHz": 2.66}, "O7": {"Vzz_1e21_V_per_m2": 14.0, "asymmetry": 0.16, "isotope": "17O", "quadrupole_coupling_size_MHz": 8.66, "highest_NQR_line_MHz": 2.58}, "O8": {"Vzz_1e21_V_per_m2": 14.7, "asymmetry": 0.07, "isotope": "17O", "quadrupole_coupling_size_MHz": 9.1, "highest_NQR_line_MHz": 2.73}, "O9": {"Vzz_1e21_V_per_m2": 14.6, "asymmetry": 0.17, "isotope": "17O", "quadrupole_coupling_size_MHz": 9.04, "highest_NQR_line_MHz": 2.7}, "O10": {"Vzz_1e21_V_per_m2": 13.0, "asymmetry": 0.6, "isotope": "17O", "quadrupole_coupling_size_MHz": 8.07, "highest_NQR_line_MHz": 2.28}, "O11": {"Vzz_1e21_V_per_m2": 13.6, "asymmetry": 0.57, "isotope": "17O", "quadrupole_coupling_size_MHz": 8.39, "highest_NQR_line_MHz": 2.38}, "O12": {"Vzz_1e21_V_per_m2": 13.4, "asymmetry": 0.49, "isotope": "17O", "quadrupole_coupling_size_MHz": 8.32, "highest_NQR_line_MHz": 2.39}}}, "ground_state": {"method": "r²SCAN", "program": "dft", "energy_above_hull_meV_per_atom": 2, "magnetic_order": "none"}, "notes_on_the_results": {"notes": ["By Löwdin's projections, Al1's p orbital along the axis of Vzz holds 0.44 electrons, and the two across it 0.44 each on average; Al2's p orbital along the axis of Vzz holds 0.45 electrons, and the two across it 0.43 each on average. These counts move charge from anions to cations, so they compare only between sites with like neighbours, and to about 0.03 electron. In our tests an imbalance of under 0.2 electron followed the gradient poorly.", "Where the asymmetry is near 1, Vzz's sign and axis say little."]}, "run_times": {"this_property": ["r²SCAN single point with electric field gradients (38 atoms, 90 k-points): 37 s on 16 vCPUs (AMD EPYC).", "r²SCAN single point (38 atoms, 90 k-points): 1.9 min on 16 vCPUs (Intel Xeon).", "Together these used 39 vCPU-minutes."]}}